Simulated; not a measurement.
{"material": "amorphous Zr₀.₉Sr₀.₁O₁.₉ on monolayer MoTe₂", "family": "amorphous insulators on monolayer channels", "design": {"channel": "MoTe2", "host": "Zr", "guest": "Sr", "share": 0.1, "nitrogen": 0}, "what": "one periodic stack of amorphous Zr₀.₉Sr₀.₁O₁.₉ and monolayer MoTe₂, with two interfaces", "formula": "Mo12Sr5Zr42H8O93Te24", "method": "A stack is periodic, with one perfect trigonal prismatic sheet of 12 formula units between the two faces of a film of the insulator. The film was melted and quenched alone by the learned potential PET-MAD, with every mass set to 25 u, and four hydrogens on each face, which extra anions balance (two H₂O in an oxide). Restraints kept it within 21 Å, the anions apart, and each hydrogen on an anion near its face. That potential, with D3's dispersion, laid the sheet on the film and set the stack's height. Then r²SCAN+rVV10 relaxed its atoms for up to about eight steps at Γ, and r²SCAN at one other k-point lined up the sheet and the film's middle by the potentials at their atoms. The insulator's edges are medians over 6 cells of the glass alone, which PET-MAD quenched and r²SCAN relaxed. They are from PBE0 with 1/ε∞ of exact exchange, in one snapshot of PET-MAD's zero-point and 300 K vibrations. The sheet is cut from the 2H crystal, as r²SCAN+rVV10 relaxes that. Its edges are the free sheet's in HSE06, each moved as spin–orbit coupling moves r²SCAN's. The code is our DFT code, but for the crystal, the spin–orbit shifts and the glass's ε∞, which are VASP's.", "check_against_measurements": {"summary": "This method failed its check, against 20 barriers for holes by photoemission on MoS₂ and WS₂ of one or more layers. A change of insulator was 1.31 eV off (root mean square), where 0.5 was allowed and predicting no change gives 1.28. The values were 1.0 eV off, and the worst, one each of TiO₂ and ZnO, 2.5 eV. Three changes of channel on silica were 0.95 eV off, against 0.57. Six conduction edges by internal photoemission were from 0.4 eV too low to 1.4 eV too high. These figures are from before hydrogen was tethered to the anions in the melt. The channel's gap, which the barrier for electrons subtracts, is unchecked, as are the density, the permittivity and the bonds.", "properties": {}}, "caveats": ["The barriers rest on the dipoles of the film's faces, which the potential and the assumed amount of hydrogen set, and the standard errors leave that out. The potential feels no long-range field, and nothing keeps a film unpolarised. So a stack's barriers are for the film's middle, between faces whose own can differ by 2 eV. An insulator that is grown on a sheet may meet it quite differently, and its screening of the sheet's gap isn't included.", "A stack has a gap if r²SCAN gives it over 0.3 eV at its one k-point. The others are averaged in, and the mean is unsound if they are the majority.", "By our own rule, a cell is partly crystallised if its cations' strongest Bragg peak is over half a perfect crystal's. Glassy ones have 0.15 to 0.4 of it, and some lie between.", "The hybrid's gaps of these glasses can miss those of real films by about 2 eV either way. Silica's is 9.9 eV against a measured 8.9 (Afanas'ev and Stesmans, 2000).", "The quick quench leaves defects in some films, such as molecules of water, or silicon with under four anions."], "this_stack": {"electron_barrier_ev": 1.989, "hole_barrier_ev": 2.212, "r2scan_gap_at_one_k_point_ev": 1.524}, "mean_of_all_stacks": {"electron_barrier_ev": 1.732, "hole_barrier_ev": 2.469, "percent_with_a_gap": 100.0}, "partly_crystallised": false, "strongest_bragg_peak_of_the_cations": 0.27, "closest_pair_across_without_hydrogen": {"atoms": "Te–O", "angstrom": 3.3}, "hydrogens_on_no_anion": 0, "oxygens_with_two_or_more_hydrogens": 2, "quench_ps": 14.7, "structure_from_learned_potential": {"lattice_angstrom": [[12.271, 0.0, 0.0], [-6.135, 10.627, 0.0], [0.0, 0.0, 24.492]], "sites_fractional": [["Mo", 0.142, 0.6654, 0.0842], ["Te", 0.8062, 0.3308, 0.0111], ["Te", 0.8086, 0.3297, 0.1576], ["Mo", 0.3092, 0.9974, 0.0848], ["Te", 0.9755, 0.6639, 0.0111], ["Te", 0.9768, 0.6641, 0.1591], ["Mo", 0.1432, 0.1649, 0.0849], ["Te", 0.8097, 0.8291, 0.0127], ["Te", 0.8117, 0.8323, 0.1592], ["Mo", 0.3093, 0.4972, 0.0852], ["Te", 0.9756, 0.162, 0.011], ["Te", 0.976, 0.1646, 0.1578], ["Mo", 0.4767, 0.8316, 0.0859], ["Te", 0.1432, 0.4977, 0.011], ["Te", 0.1373, 0.4954, 0.1557], ["Mo", 0.4736, 0.3316, 0.0855], ["Te", 0.1428, 0.997, 0.0119], ["Te", 0.1433, 0.9977, 0.1589], ["Mo", 0.6427, 0.6654, 0.0869], ["Te", 0.3089, 0.3318, 0.0111], ["Te", 0.3075, 0.3303, 0.1593], ["Mo", 0.8097, 0.9972, 0.0853], ["Te", 0.4766, 0.6652, 0.0131], ["Te", 0.475, 0.664, 0.1594], ["Mo", 0.6421, 0.1635, 0.0845], ["Te", 0.3107, 0.8311, 0.0116], ["Te", 0.3086, 0.8304, 0.1585], ["Mo", 0.8102, 0.4986, 0.0853], ["Te", 0.4748, 0.1648, 0.0116], ["Te", 0.4765, 0.1659, 0.1572], ["Mo", 0.9769, 0.8301, 0.0857], ["Te", 0.6402, 0.4984, 0.0136], ["Te", 0.643, 0.4972, 0.159], ["Mo", 0.9734, 0.3286, 0.0835], ["Te", 0.6427, 0.9961, 0.0116], ["Te", 0.6441, 0.9987, 0.1587], ["O", 0.3459, 0.6518, 0.8187], ["Zr", 0.7586, 0.5219, 0.482], ["O", 0.9302, 0.5674, 0.3114], ["O", 0.596, 0.9853, 0.3846], ["Zr", 0.8753, 0.4295, 0.3756], ["O", 0.1896, 0.7858, 0.2984], ["O", 0.2563, 0.089, 0.2999], ["O", 0.3879, 0.4177, 0.5187], ["Zr", 0.8359, 0.206, 0.6238], ["O", 0.8611, 0.5434, 0.6861], ["O", 0.7029, 0.2697, 0.6341], ["O", 0.4802, 0.8912, 0.6784], ["O", 0.4019, 0.3947, 0.3231], ["O", 0.3479, 0.1751, 0.5149], ["O", 0.9373, 0.3932, 0.8823], ["O", 0.0102, 0.1682, 0.4487], ["Zr", 0.1097, 0.7536, 0.4591], ["Zr", 0.1777, 0.5299, 0.4326], ["O", 0.8061, 0.3055, 0.7817], ["Zr", 0.6352, 0.6005, 0.8723], ["O", 0.5299, 0.5083, 0.61], ["Zr", 0.2317, 0.2194, 0.3392], ["O", 0.2255, 0.9262, 0.4985], ["O", 0.3401, 0.2128, 0.7474], ["Zr", 0.7723, 0.3612, 0.707], ["Zr", 0.1458, 0.914, 0.333], ["O", 0.4384, 0.6565, 0.5251], ["O", 0.129, 0.9735, 0.5929], ["O", 0.343, 0.2558, 0.4146], ["O", 0.0724, 0.1952, 0.3095], ["O", 0.9252, 0.79, 0.7243], ["O", 0.3658, 0.4432, 0.7412], ["Zr", 0.3569, 0.4933, 0.8286], ["O", 0.72, 0.0628, 0.6736], ["O", 0.9472, 0.9703, 0.6462], ["Sr", 0.5338, 0.8984, 0.5142], ["O", 0.5953, 0.172, 0.7243], ["O", 0.3775, 0.9032, 0.5806], ["Zr", 0.4599, 0.5683, 0.6794], ["Zr", 0.3066, 0.0221, 0.5718], ["O", 0.6485, 0.08, 0.5772], ["O", 0.5869, 0.4788, 0.4349], ["O", 0.7941, 0.7937, 0.385], ["Zr", 0.7693, 0.6207, 0.7381], ["Zr", 0.3979, 0.7844, 0.7632], ["O", 0.1944, 0.3698, 0.8459], ["Sr", 0.0738, 0.6685, 0.7486], ["O", 0.2861, 0.4234, 0.64], ["Zr", 0.5276, 0.6057, 0.4737], ["O", 0.4179, 0.6697, 0.6278], ["Zr", 0.6439, 0.1681, 0.4047], ["O", 0.2608, 0.6705, 0.7099], ["Zr", 0.6313, 0.1334, 0.8011], ["Zr", 0.8053, 0.435, 0.8505], ["O", 0.4978, 0.4298, 0.8342], ["O", 0.6094, 0.7912, 0.4494], ["O", 0.118, 0.6014, 0.8375], ["O", 0.3571, 0.0229, 0.6644], ["O", 0.2808, 0.8605, 0.7699], ["O", 0.6825, 0.8299, 0.6019], ["Zr", 0.7021, 0.6796, 0.5971], ["O", 0.181, 0.346, 0.3928], ["O", 0.2222, 0.6815, 0.4763], ["O", 0.2668, 0.9184, 0.3957], ["Sr", 0.3973, 0.8599, 0.3402], ["O", 0.7717, 0.9123, 0.7354], ["Sr", 0.9863, 0.2591, 0.8091], ["O", 0.6311, 0.2842, 0.8449], ["O", 0.0202, 0.4113, 0.3314], ["Zr", 0.8575, 0.6866, 0.3449], ["O", 0.7443, 0.1414, 0.4759], ["O", 0.8775, 0.7145, 0.6051], ["O", 0.133, 0.0567, 0.392], ["O", 0.4932, 0.1698, 0.585], ["O", 0.4423, 0.0407, 0.279], ["Zr", 0.5041, 0.2999, 0.7898], ["O", 0.8289, 0.5629, 0.4062], ["O", 0.731, 0.3423, 0.4575], ["Sr", 0.9692, 0.5491, 0.5974], ["O", 0.9329, 0.93, 0.5001], ["O", 0.5125, 0.0985, 0.4763], ["O", 0.6445, 0.395, 0.5448], ["O", 0.6374, 0.4176, 0.7378], ["O", 0.076, 0.1873, 0.719], ["Zr", 0.0225, 0.8397, 0.6501], ["Zr", 0.6732, 0.8704, 0.3788], ["O", 0.6634, 0.6589, 0.6818], ["O", 0.8599, 0.3258, 0.5536], ["Zr", 0.2301, 0.2919, 0.4715], ["O", 0.1277, 0.7566, 0.6479], ["O", 0.0137, 0.8119, 0.4019], ["O", 0.4416, 0.1054, 0.8042], ["O", 0.1766, 0.4212, 0.502], ["Zr", 0.9215, 0.2436, 0.4958], ["O", 0.1496, 0.1887, 0.537], ["Zr", 0.953, 0.9549, 0.4203], ["O", 0.8132, 0.2319, 0.3682], ["Zr", 0.2556, 0.2785, 0.6939], ["O", 0.9759, 0.8274, 0.2975], ["O", 0.1893, 0.5935, 0.5898], ["Zr", 0.456, 0.3297, 0.5719], ["O", 0.5161, 0.7232, 0.7285], ["O", 0.532, 0.7373, 0.3297], ["O", 0.5717, 0.9391, 0.7903], ["O", 0.1326, 0.9835, 0.7196], ["O", 0.6625, 0.5521, 0.3218], ["O", 0.865, 0.5624, 0.7939], ["O", 0.4712, 0.5777, 0.8954], ["O", 0.9858, 0.3838, 0.4371], ["Zr", 0.5392, 0.3694, 0.3704], ["O", 0.7443, 0.5285, 0.8962], ["Zr", 0.7403, 0.9361, 0.8163], ["Zr", 0.546, 0.0772, 0.6475], ["O", 0.0689, 0.607, 0.3958], ["O", 0.6888, 0.8101, 0.8832], ["Zr", 0.0061, 0.0375, 0.5654], ["O", 0.7648, 0.1001, 0.8405], ["O", 0.4803, 0.1722, 0.3818], ["O", 0.2618, 0.547, 0.274], ["O", 0.2725, 0.6318, 0.3622], ["O", 0.3864, 0.5435, 0.4185], ["O", 0.6902, 0.635, 0.5157], ["O", 0.8545, 0.0251, 0.3767], ["Zr", 0.9855, 0.2354, 0.3683], ["Zr", 0.6409, 0.87, 0.6766], ["O", 0.9306, 0.0238, 0.8097], ["O", 0.6993, 0.6738, 0.8006], ["Zr", 0.3083, 0.0239, 0.741], ["Zr", 0.3475, 0.0851, 0.4424], ["O", 0.3323, 0.2337, 0.6309], ["O", 0.9243, 0.3469, 0.6753], ["Zr", 0.1137, 0.599, 0.3125], ["Zr", 0.6581, 0.2304, 0.5335], ["O", 0.9511, 0.6318, 0.5029], ["Zr", 0.3884, 0.5613, 0.3377], ["Zr", 0.2974, 0.5212, 0.5695], ["O", 0.9244, 0.1503, 0.5686], ["Zr", 0.2978, 0.7498, 0.636], ["O", 0.6857, 0.3421, 0.3527], ["Zr", 0.9714, 0.997, 0.7317], ["H", 0.2468, 0.4954, 0.2421], ["H", 0.6441, 0.5369, 0.2833], ["H", 0.387, 0.0758, 0.2879], ["H", 0.4175, 0.0103, 0.2422], ["H", 0.9486, 0.3795, 0.9199], ["H", 0.6242, 0.8063, 0.907], ["H", 0.0708, 0.5285, 0.8611], ["H", 0.2064, 0.6188, 0.8366]]}, "structure_after_r2scan": {"lattice_angstrom": [[12.271, 0.0, 0.0], [-6.135, 10.627, 0.0], [0.0, 0.0, 24.492]], "sites_fractional": [["Mo", 0.1174, 0.6978, 0.0878], ["Te", 0.7841, 0.3619, 0.0146], ["Te", 0.7846, 0.3614, 0.1619], ["Mo", 0.2872, 0.03, 0.0875], ["Te", 0.9521, 0.6955, 0.0135], ["Te", 0.9521, 0.6948, 0.1629], ["Mo", 0.1183, 0.1964, 0.0879], ["Te", 0.7872, 0.8625, 0.0154], ["Te", 0.7869, 0.8627, 0.1626], ["Mo", 0.288, 0.5296, 0.0885], ["Te", 0.9524, 0.1948, 0.0138], ["Te", 0.9531, 0.1958, 0.1624], ["Mo", 0.4506, 0.8599, 0.0879], ["Te", 0.1194, 0.5292, 0.0157], ["Te", 0.116, 0.5294, 0.1602], ["Mo", 0.4506, 0.3612, 0.0875], ["Te", 0.1181, 0.0278, 0.0151], ["Te", 0.119, 0.0285, 0.1614], ["Mo", 0.6183, 0.6989, 0.0887], ["Te", 0.2853, 0.3628, 0.0137], ["Te", 0.2852, 0.3605, 0.1612], ["Mo", 0.789, 0.0297, 0.0884], ["Te", 0.4519, 0.6958, 0.014], ["Te", 0.4521, 0.6965, 0.1625], ["Mo", 0.618, 0.1968, 0.0877], ["Te", 0.2855, 0.8622, 0.0141], ["Te", 0.2853, 0.863, 0.161], ["Mo", 0.7886, 0.5299, 0.0879], ["Te", 0.4521, 0.1962, 0.0134], ["Te", 0.452, 0.1967, 0.161], ["Mo", 0.9514, 0.8592, 0.0887], ["Te", 0.6196, 0.5318, 0.016], ["Te", 0.6193, 0.5296, 0.1605], ["Mo", 0.9493, 0.3589, 0.0879], ["Te", 0.6196, 0.0281, 0.0152], ["Te", 0.6197, 0.0287, 0.1602], ["O", 0.3456, 0.6417, 0.8178], ["Zr", 0.7659, 0.5156, 0.4809], ["O", 0.9382, 0.5611, 0.3102], ["O", 0.6029, 0.9773, 0.3847], ["Zr", 0.8825, 0.4229, 0.3739], ["O", 0.1977, 0.7781, 0.2976], ["O", 0.2653, 0.0815, 0.2988], ["O", 0.394, 0.4099, 0.5179], ["Zr", 0.8414, 0.1967, 0.6229], ["O", 0.8679, 0.5357, 0.6871], ["O", 0.7097, 0.262, 0.633], ["O", 0.4859, 0.8827, 0.6779], ["O", 0.4088, 0.387, 0.3223], ["O", 0.3561, 0.1674, 0.5144], ["O", 0.9349, 0.3878, 0.8879], ["O", 0.0167, 0.1623, 0.4459], ["Zr", 0.1176, 0.7471, 0.4574], ["Zr", 0.1843, 0.5237, 0.4311], ["O", 0.8102, 0.3021, 0.7819], ["Zr", 0.6359, 0.5915, 0.8738], ["O", 0.5345, 0.4985, 0.6105], ["Zr", 0.2384, 0.211, 0.3378], ["O", 0.2325, 0.9189, 0.4981], ["O", 0.3477, 0.2057, 0.7449], ["Zr", 0.7772, 0.3522, 0.7061], ["Zr", 0.1543, 0.9069, 0.332], ["O", 0.4468, 0.65, 0.5247], ["O", 0.1337, 0.9648, 0.5918], ["O", 0.3485, 0.2484, 0.4137], ["O", 0.0803, 0.1889, 0.3077], ["O", 0.9292, 0.7838, 0.7238], ["O", 0.3687, 0.4337, 0.7407], ["Zr", 0.3595, 0.4841, 0.8291], ["O", 0.7246, 0.0524, 0.6717], ["O", 0.953, 0.9637, 0.6459], ["Sr", 0.5438, 0.8933, 0.5129], ["O", 0.6014, 0.1622, 0.7233], ["O", 0.3877, 0.8997, 0.5807], ["Zr", 0.4638, 0.5599, 0.6797], ["Zr", 0.3134, 0.0164, 0.5716], ["O", 0.657, 0.0736, 0.5758], ["O", 0.5938, 0.4728, 0.4336], ["O", 0.8022, 0.7871, 0.3834], ["Zr", 0.7737, 0.6132, 0.7386], ["Zr", 0.4027, 0.7771, 0.7635], ["O", 0.1984, 0.3588, 0.8466], ["Sr", 0.0771, 0.6605, 0.7479], ["O", 0.2905, 0.4163, 0.6393], ["Zr", 0.5343, 0.5984, 0.4728], ["O", 0.4246, 0.6625, 0.6274], ["Zr", 0.6522, 0.1611, 0.404], ["O", 0.2663, 0.6644, 0.7092], ["Zr", 0.6355, 0.1274, 0.801], ["Zr", 0.8089, 0.4308, 0.8512], ["O", 0.499, 0.4212, 0.8348], ["O", 0.6171, 0.7831, 0.4477], ["O", 0.1074, 0.5551, 0.8263], ["O", 0.363, 0.015, 0.6637], ["O", 0.2846, 0.8525, 0.7701], ["O", 0.6891, 0.8228, 0.6008], ["Zr", 0.7073, 0.6715, 0.5969], ["O", 0.1886, 0.3408, 0.3908], ["O", 0.2296, 0.6745, 0.4754], ["O", 0.2761, 0.9116, 0.3952], ["Sr", 0.4062, 0.8539, 0.3377], ["O", 0.7759, 0.9061, 0.7359], ["Sr", 0.9919, 0.2582, 0.8088], ["O", 0.6347, 0.2782, 0.8442], ["O", 0.0264, 0.4036, 0.3301], ["Zr", 0.8655, 0.6791, 0.3432], ["O", 0.755, 0.1382, 0.4749], ["O", 0.8829, 0.7073, 0.6052], ["O", 0.1397, 0.0491, 0.3901], ["O", 0.5012, 0.1642, 0.5846], ["O", 0.4643, 0.0481, 0.2826], ["Zr", 0.5082, 0.2938, 0.7898], ["O", 0.8368, 0.5568, 0.4052], ["O", 0.7369, 0.3363, 0.4566], ["Sr", 0.9751, 0.5423, 0.5963], ["O", 0.9365, 0.9231, 0.4985], ["O", 0.5205, 0.0909, 0.4762], ["O", 0.6532, 0.3892, 0.5443], ["O", 0.6437, 0.4106, 0.7381], ["O", 0.0819, 0.1793, 0.7188], ["Zr", 0.0283, 0.8333, 0.6499], ["Zr", 0.6802, 0.8617, 0.3766], ["O", 0.6685, 0.6548, 0.6814], ["O", 0.8685, 0.3195, 0.553], ["Zr", 0.2368, 0.2861, 0.4698], ["O", 0.1336, 0.7498, 0.647], ["O", 0.022, 0.805, 0.4006], ["O", 0.4461, 0.0994, 0.8033], ["O", 0.1806, 0.4132, 0.5013], ["Zr", 0.9327, 0.2401, 0.4949], ["O", 0.1537, 0.177, 0.5332], ["Zr", 0.9597, 0.9489, 0.4187], ["O", 0.8201, 0.2247, 0.3666], ["Zr", 0.2599, 0.2695, 0.6924], ["O", 0.9849, 0.8227, 0.2969], ["O", 0.1966, 0.5876, 0.589], ["Zr", 0.4635, 0.3223, 0.5712], ["O", 0.5193, 0.7143, 0.7288], ["O", 0.5365, 0.7264, 0.329], ["O", 0.576, 0.9319, 0.7903], ["O", 0.138, 0.9762, 0.719], ["O", 0.6713, 0.5449, 0.3207], ["O", 0.872, 0.5633, 0.7962], ["O", 0.4717, 0.5699, 0.896], ["O", 0.9926, 0.3777, 0.4356], ["Zr", 0.5473, 0.3627, 0.3694], ["O", 0.7419, 0.5171, 0.8977], ["Zr", 0.7454, 0.9311, 0.817], ["Zr", 0.5522, 0.0684, 0.6461], ["O", 0.0766, 0.6003, 0.3945], ["O", 0.6867, 0.7993, 0.8819], ["Zr", 0.0108, 0.0283, 0.5643], ["O", 0.77, 0.096, 0.8397], ["O", 0.4892, 0.1677, 0.3828], ["O", 0.2625, 0.5304, 0.2732], ["O", 0.2792, 0.6252, 0.3604], ["O", 0.3904, 0.536, 0.4184], ["O", 0.6956, 0.6266, 0.5154], ["O", 0.8612, 0.0176, 0.3747], ["Zr", 0.9919, 0.2286, 0.3662], ["Zr", 0.6462, 0.8593, 0.6762], ["O", 0.9352, 0.0171, 0.8097], ["O", 0.6994, 0.6595, 0.8007], ["Zr", 0.3135, 0.0159, 0.7402], ["Zr", 0.3552, 0.0782, 0.4421], ["O", 0.3351, 0.2236, 0.6285], ["O", 0.9279, 0.335, 0.676], ["Zr", 0.1215, 0.5904, 0.3098], ["Zr", 0.6667, 0.2243, 0.5325], ["O", 0.9586, 0.6249, 0.5018], ["Zr", 0.3918, 0.5504, 0.3369], ["Zr", 0.3049, 0.5154, 0.5688], ["O", 0.9339, 0.1452, 0.5679], ["Zr", 0.3042, 0.744, 0.6355], ["O", 0.6936, 0.3351, 0.3516], ["Zr", 0.9755, 0.9887, 0.7322], ["H", 0.234, 0.4631, 0.2469], ["H", 0.6446, 0.5386, 0.2832], ["H", 0.4018, 0.0761, 0.2878], ["H", 0.4764, 0.0496, 0.2437], ["H", 0.9221, 0.3471, 0.923], ["H", 0.6162, 0.7888, 0.9038], ["H", 0.0705, 0.5081, 0.8599], ["H", 0.2002, 0.5869, 0.8277]]}, "definitions": "The barrier for holes is the channel's valence edge less the insulator's, and that for electrons is the insulator's conduction edge less the channel's. By our own rule, the glass's valence edge passes over one filled level for every 20 anions, which in oxides usually puts it 0.2 to 0.7 eV under the highest, and with nitrogen can put it further. Its conduction edge passes over up to as many empty levels that are spread over fewer than ten atoms.", "run_times": ["r²SCAN and HSE06 on the channel in our DFT code, 2 runs (3 to 12 atoms): 17 to 235 s each on 16 vCPUs (AMD EPYC, Intel Xeon).", "melt, quench and vibrations of the glass with PET-MAD, 6 runs (99 atoms): 1,407 to 3,397 s each on 4 vCPUs (AMD EPYC).", "r²SCAN relaxation of the glass in our DFT code, 6 runs (99 atoms): 95 to 653 s each on 16 vCPUs (AMD EPYC, Intel Xeon).", "levels of the glass in our DFT code, once with HSE06 and twice with dielectric-dependent PBE0, 6 runs (99 atoms): 239 to 383 s each on 16 vCPUs (AMD EPYC, Intel Xeon).", "melt and quench of the film with PET-MAD, 16 runs (148 atoms): 1,326 to 3,164 s each on 4 vCPUs (AMD EPYC, Intel Xeon).", "relaxation of the sheet on the film with PET-MAD and D3, 16 runs (184 atoms): 489 to 826 s each on 4 vCPUs (AMD EPYC).", "r²SCAN+rVV10 relaxation of the stack in our DFT code, 16 runs (184 atoms): 128 to 544 s each on 16 vCPUs (AMD EPYC, Intel Xeon)."]}